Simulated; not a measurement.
{"series": "recombinative desorption, as the reaction changes (crystal: Si; face: (001)-2×1; cover of the other sites: H; site: the two atoms of one dimer; a guest atom: with one Sn atom in the nearest like top site that isn't bonded to the site)", "what_changes": "the reaction", "about": "These values are gathered from the members' own records, and the series may have further members that aren't given here. A pair of members is compared in the methods that have both. The methods disagree on it if two put it in opposite orders, each by more than any stated margin, and it's otherwise too close to tell if one is within that margin. Signs are counted likewise. A percentage is null where the mean size is within the margin. Agreement between methods doesn't show that they're right.", "quantities": [{"quantity": "the largest rise on the whole way from the reactants to the products, any desorption included, in eV", "methods_and_checks": ["Plane-wave PAW DFT on slabs in the DFT code, with no zero-point terms. A learned potential proposed the structures, r²SCAN+rVV10 converged them, and any other method is a single point on those. This sort of step missed our check against measurements. Against 6 measured barriers to the desorption of H₂ from Si, Ge and diamond, and of HCl and HBr from Ge, with zero-point terms added and the lowest of our mechanisms for each, r²SCAN+rVV10 was off by 0.33 eV on average (15% of their mean size), and too high in 4. On the same structures the error was 0.34 eV (15%) in HSE06-D3(BJ), 0.43 eV (19%) in rev-vdW-DF2, 0.49 eV (21%) in RPBE. Of 8 differences over 0.3 eV between those cases, r²SCAN+rVV10 had the right sign in 8, and was off by 0.63 eV (39%) on average. Most of the references rest on desorption peaks with an assumed prefactor, and are uncertain by about 15%. The largest misses, on diamond, are each for one mechanism. RPBE has no dispersion term, so can put a state that dispersion binds, as it does a large adsorbed molecule, far too high. The methods' agreement is therefore also counted without it."], "members": [{"member": "Cl* + H* → HCl(g), at the two atoms of one dimer (Si–Cl and Si–H)", "note": "No saddle was found.", "r²SCAN+rVV10": 3.07, "HSE06-D3(BJ)": 3.03, "rev-vdW-DF2": 2.81, "RPBE": 2.48}, {"member": "H* + H* → H₂(g), at the two atoms of one dimer (Si–H and Si–H)", "r²SCAN+rVV10": 2.68, "HSE06-D3(BJ)": 2.64, "rev-vdW-DF2": 2.51, "RPBE": 2.53}], "agreement": {"margin": 0.03, "all methods but RPBE": {"on_each_member's_sign": {"agree": 2, "disagree": 0}, "on_each_pair's_order": {"agree": 1, "disagree": 0}}, "all methods": {"on_each_member's_sign": {"agree": 2, "disagree": 0}, "on_each_pair's_order": {"agree": 0, "disagree": 1}}, "HSE06-D3(BJ) against r²SCAN+rVV10": {"on_each_member's_sign": {"agree": 2, "disagree": 0}, "on_each_pair's_order": {"agree": 1, "disagree": 0}, "mean_difference": -0.04, "mean_absolute_difference_as_percent_of_the_mean_size": 1.4, "mean_absolute_difference_in_changes_between_members_as_percent_of_their_mean_size": 0.0}, "rev-vdW-DF2 against r²SCAN+rVV10": {"on_each_member's_sign": {"agree": 2, "disagree": 0}, "on_each_pair's_order": {"agree": 1, "disagree": 0}, "mean_difference": -0.215, "mean_absolute_difference_as_percent_of_the_mean_size": 7.5, "mean_absolute_difference_in_changes_between_members_as_percent_of_their_mean_size": 23.1}, "RPBE against r²SCAN+rVV10": {"on_each_member's_sign": {"agree": 2, "disagree": 0}, "on_each_pair's_order": {"agree": 0, "disagree": 1}, "mean_difference": -0.37, "mean_absolute_difference_as_percent_of_the_mean_size": 12.9, "mean_absolute_difference_in_changes_between_members_as_percent_of_their_mean_size": 112.8}}}, {"quantity": "the reaction energy, in eV", "methods_and_checks": ["Plane-wave PAW DFT on slabs in the DFT code, with no zero-point terms. A learned potential proposed the structures, r²SCAN+rVV10 converged them, and any other method is a single point on those. This sort of step missed our check against measurements. Against 6 measured barriers to the desorption of H₂ from Si, Ge and diamond, and of HCl and HBr from Ge, with zero-point terms added and the lowest of our mechanisms for each, r²SCAN+rVV10 was off by 0.33 eV on average (15% of their mean size), and too high in 4. On the same structures the error was 0.34 eV (15%) in HSE06-D3(BJ), 0.43 eV (19%) in rev-vdW-DF2, 0.49 eV (21%) in RPBE. Of 8 differences over 0.3 eV between those cases, r²SCAN+rVV10 had the right sign in 8, and was off by 0.63 eV (39%) on average. Most of the references rest on desorption peaks with an assumed prefactor, and are uncertain by about 15%. The largest misses, on diamond, are each for one mechanism. RPBE has no dispersion term, so can put a state that dispersion binds, as it does a large adsorbed molecule, far too high. The methods' agreement is therefore also counted without it."], "members": [{"member": "Cl* + H* → HCl(g), at the two atoms of one dimer (Si–Cl and Si–H)", "r²SCAN+rVV10": 3.07, "HSE06-D3(BJ)": 3.03, "rev-vdW-DF2": 2.81, "RPBE": 2.48}, {"member": "H* + H* → H₂(g), at the two atoms of one dimer (Si–H and Si–H)", "r²SCAN+rVV10": 2.21, "HSE06-D3(BJ)": 2.19, "rev-vdW-DF2": 1.95, "RPBE": 1.82}], "agreement": {"margin": 0.03, "all methods but RPBE": {"on_each_member's_sign": {"agree": 2, "disagree": 0}, "on_each_pair's_order": {"agree": 1, "disagree": 0}}, "all methods": {"on_each_member's_sign": {"agree": 2, "disagree": 0}, "on_each_pair's_order": {"agree": 1, "disagree": 0}}, "HSE06-D3(BJ) against r²SCAN+rVV10": {"on_each_member's_sign": {"agree": 2, "disagree": 0}, "on_each_pair's_order": {"agree": 1, "disagree": 0}, "mean_difference": -0.03, "mean_absolute_difference_as_percent_of_the_mean_size": 1.1, "mean_absolute_difference_in_changes_between_members_as_percent_of_their_mean_size": 2.3}, "rev-vdW-DF2 against r²SCAN+rVV10": {"on_each_member's_sign": {"agree": 2, "disagree": 0}, "on_each_pair's_order": {"agree": 1, "disagree": 0}, "mean_difference": -0.26, "mean_absolute_difference_as_percent_of_the_mean_size": 9.8, "mean_absolute_difference_in_changes_between_members_as_percent_of_their_mean_size": 0.0}, "RPBE against r²SCAN+rVV10": {"on_each_member's_sign": {"agree": 2, "disagree": 0}, "on_each_pair's_order": {"agree": 1, "disagree": 0}, "mean_difference": -0.49, "mean_absolute_difference_as_percent_of_the_mean_size": 18.6, "mean_absolute_difference_in_changes_between_members_as_percent_of_their_mean_size": 23.3}}}]}